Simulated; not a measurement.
{"formula": "BaSr2Sn3O9", "space_group": "C2", "property": "spin–orbit splittings at the band edges", "method": {"name": "r²SCAN with spin–orbit coupling", "program": "dft", "known_error": "In our tests on 11 semiconductors with no atom heavier than tellurium, r²SCAN's split-off energies were typically 5% under the measured ones (in Carrier and Wei, arXiv:cond-mat/0403409), while its gaps are usually too narrow, and its spin splittings have had only one test against measurement (Sakano et al., arXiv:1205.3005)."}, "notes": ["The bands, and so the gap, were made self-consistent with spin–orbit coupling, with no atom moved.", "Coordinates of k are in the reciprocal axes of the conventional cell.", "The remaining notes are on the crystal's structure and ground state.", "The gap of an oxide of Zn, Cd, In or tetravalent Sn in r²SCAN is often half the real one."], "values": {"r²SCAN_gap_without_the_coupling_eV": 2.26, "r²SCAN_gap_with_the_coupling_eV": 2.27, "valence_top_at": "zone-boundary point k = (0.5, 0.5, 0)", "conduction_bottom_at": "Γ", "valence_spin_splitting_meV": 0, "valence_spin_splitting_coefficient_α_eV_Å": "under 0.05", "conduction_spin_splitting_meV": 0, "conduction_spin_splitting_coefficient_α_eV_Å": "under 0.05"}, "structure": {"cell": {"a": 9.973, "b": 5.794, "c": 14.083, "beta": 90.25}, "sites": [["Ba", "4c", 0.1668, 0, 0.3327], ["Sr", "2a", 0, 0.4984, 0], ["Sr", "2b", 0, 0.5067, 0.5], ["Sr", "4c", 0.1668, 0.0087, 0.8353], ["Sn", "4c", 0.0004, 0.5018, 0.7523], ["Sn", "4c", 0.1664, 0.0024, 0.082], ["Sn", "4c", 0.1665, 0.001, 0.584], ["O", "2a", 0, 0.9348, 0], ["O", "2b", 0, 0.0611, 0.5], ["O", "4c", 0.0564, 0.2439, 0.1556], ["O", "4c", 0.0667, 0.7457, 0.6569], ["O", "4c", 0.0993, 0.2464, 0.6781], ["O", "4c", 0.1078, 0.7383, 0.1705], ["O", "4c", 0.1666, 0.4597, 0.3319], ["O", "4c", 0.1661, 0.5688, 0.8359], ["O", "4c", 0.2214, 0.2623, 0.9906], ["O", "4c", 0.229, 0.7417, 0.4938]], "relaxed_in": "r²SCAN", "starting_structure": "a calculated one from the Materials Project"}, "ground_state": {"method": "r²SCAN", "program": "dft", "energy_above_hull_meV_per_atom": 11, "magnetic_order": "none"}, "notes_on_the_results": {"notes": ["Without the coupling, neither edge is a threefold level that lies clear of the other bands, so no split-off energy is given.", "Spins at the valence edge: the band's two branches lie within 1 meV of each other. Near the zone-boundary point k = (0.5, 0.5, 0) they have no splitting that is linear in k, or one with a coefficient under 0.05 eV Å. The fit gives about 0.016, which is too small to be resolved here.", "Spins at the conduction edge: the band's two branches lie within 1 meV of each other. Near Γ they have no splitting that is linear in k, or one with a coefficient under 0.05 eV Å."]}, "run_times": {"this_property": ["r²SCAN+SOC single point with band energies (30 atoms, 24 k-points, with a search for the band edges over many further k-points): 2.0 min on 16 vCPUs (AMD EPYC)."]}}